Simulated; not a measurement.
{"formula": "TaRu6In5", "space_group": "Cmmm", "property": "Mössbauer parameters", "of": {"nucleus": "99Ru"}, "method": {"name": "r²SCAN", "program": "dft", "known_error": "In our tests its isomer shifts missed 11 measured ones by 0.06 mm/s on average, of a range of 1.9."}, "notes": ["The parameters are for atoms at rest. Velocities are for the γ ray of 89.4 keV. The coupling is eQVzz, for the excited level's tabulated quadrupole moment Q of +231 mb (Stone, IAEA, INDC(NDS)-0833, 2021). A site's number counts its element's sites in the structure's order.", "The isomer shift is against Ru metal, from the density at the nucleus by a straight line that is fitted to the measured shifts of 11 sites. Four of those are complex ions, which we calculated in salts of our own choice. We haven't compared this nucleus's calculated couplings with measured ones.", "Spin–orbit coupling is left out, which can move the gradients at and beside Ta and In. In our tests it moved some heavy elements' by next to nothing, and Bi's in Bi₂Se₃ by over half."], "values": {"sites": {"Ru1": {"isomer_shift_mm_per_s": -0.6, "quadrupole_coupling_mm_per_s": -0.1, "Vzz_1e21_V_per_m2": -1.35, "asymmetry": 0.36, "Vzz_axis": "along b"}, "Ru2": {"isomer_shift_mm_per_s": -0.67, "quadrupole_coupling_mm_per_s": 0.1, "Vzz_1e21_V_per_m2": 1.31, "asymmetry": 0.09, "Vzz_axis": "at 43° to its shortest bond (to Ta)"}}, "mean_isomer_shift_mm_per_s": -0.65}, "structure": {"cell": {"a": 4.504, "b": 13.506, "c": 6.401}, "sites": [["Ta", "2a", 0, 0, 0], ["Ru", "4l", 0, 0.5, 0.2439], ["Ru", "8n", 0, 0.1635, 0.2456], ["In", "2d", 0, 0, 0.5], ["In", "4i", 0, 0.3335, 0], ["In", "4j", 0, 0.3332, 0.5]], "relaxed_in": "r²SCAN", "starting_structure": "a guess, made by putting other elements into a known structure and scaling its cell"}, "ground_state": {"method": "r²SCAN", "program": "dft", "energy_above_hull_meV_per_atom": 105, "magnetic_order": "none"}, "notes_on_the_results": {"notes": ["By Löwdin's projections, Ru1's d orbitals hold 7.56 electrons, and dxy + dx²−y² − (dxz + dyz)/2 − dz² is −0.06, with z along the axis of Vzz; Ru2's d orbitals hold 7.59 electrons, and dxy + dx²−y² − (dxz + dyz)/2 − dz² is +0.04, with z along the axis of Vzz. These counts move charge from anions to cations, so they compare only between sites with like neighbours, and to about 0.03 electron. A positive imbalance makes Vzz more positive, but uneven p orbitals, which aren't counted, often outweigh it."]}, "run_times": {"this_property": ["r²SCAN single point with electric field gradients, 2 runs (12 atoms): 10 s (480 k-points) and 18 s (960 k-points) on 16 vCPUs (AMD EPYC).", "r²SCAN single point (12 atoms, 480 k-points): 15 s on 16 vCPUs (AMD EPYC).", "Together these used 11 vCPU-minutes."]}}